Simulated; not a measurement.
{"formula": "Hf6NiIr5", "space_group": "Immm", "property": "Bader charges", "method": {"name": "r²SCAN, with Bader's analysis of the density", "program": "our DFT code", "known_error": "In our tests on over 100 crystals, our DFT code's and VASP's mean charges of an element differed by 0.01 e in the median, and by about 0.3 e at most, in perchlorates, where our DFT code's match a calculation with all the electrons."}, "notes": ["Sites are numbered by element in the order of the structure's list, and are given only where an element's atoms differ by 0.05 e or more.", "A Bader charge is not an oxidation state: in a salt it's usually smaller, and in an alloy it also counts how the atoms share the space.", "Our own script averages the atoms' charges, and gives any maximum of the density on a bond between two like atoms of a non-metal or metalloid to those atoms.", "Electrons between the atoms, as in an electride, count as an atom's unless the density has a maximum there.", "The values leave out spin–orbit coupling."], "structure": {"cell": {"a": 4.514, "b": 6.683, "c": 13.652}, "sites": [["Hf", "4g", 0, 0.2393, 0], ["Hf", "8l", 0, 0.257, 0.3359], ["Ni", "2b", 0, 0.5, 0.5], ["Ir", "2c", 0.5, 0.5, 0], ["Ir", "4i", 0, 0, 0.1787], ["Ir", "4j", 0.5, 0, 0.3408]], "relaxed_in": "r²SCAN", "starting_structure": "a calculated one from the Alexandria database"}, "values": {"mean_charges_e": {"Hf": 1.72, "Ni": -1.09, "Ir": -1.84}, "charges_of_unlike_sites_e": {"Hf1": 1.67, "Hf2": 1.74, "Ir1": -1.85, "Ir2": -1.99, "Ir3": -1.69}, "mean_basin_volumes_Å3": {"Hf": 12.6, "Ni": 16.5, "Ir": 22.7}}, "ground_state": {"method": "r²SCAN", "program": "our DFT code", "energy_above_hull_meV_per_atom": 81, "magnetic_order": "none"}, "run_times": {"this_property": ["Our DFT code, r²SCAN single point with Bader charges (12 atoms, 432 k-points): 92 s on 4 vCPUs (Intel Xeon)."]}}